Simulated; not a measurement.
{"formula": "BaPd2Sb2", "space_group": "P4/nmm", "property": "relaxed structure and formation energy", "method": {"name": "r²SCAN", "program": "dft", "known_error": "On compounds other than oxides and halides in our tests, it missed measured formation enthalpies by 0.06 eV per atom and volumes by 1.6% on average. Its competing phases and elements may have used one too. Put on one zero, their energies agreed within 0.13 meV per atom in nine of ten, but about one magnetic run in fifty ended in another state."}, "notes": ["A learned potential took the relaxation's first steps, and DFT finished it. No distortion of lower symmetry was looked for, except any that an order of spins or orbitals brings, so the crystal may be unstable against one.", "The values with spin–orbit coupling rest on a further run, with no atom moved. All the others leave it out.", "The hull is built from a list of measured and predicted phases of these elements, in the same method. Most of those were relaxed by a learned potential and then loosely by DFT, which in a few left the potential's cell as it was.", "In our tests the cohesive energies of 22 transition metals missed by 0.4 eV per atom on average, and a compound carries its elements' errors in proportion.", "The states at the Fermi level are averaged over about 0.1 eV.", "A label such as Pd1 counts that element's sites, in the structure's order."], "values": {"formation_energy_eV_per_atom": -0.866, "energy_above_hull_meV_per_atom": 0, "cohesive_energy_eV_per_atom": 3.93, "band_gap_eV": 0.0, "states_at_fermi_level_per_eV_per_atom": 0.51, "unenhanced_sommerfeld_coefficient_mJ_per_K2_per_mol_of_atoms": 1.2, "density_g_per_cm3": 8.03, "volume_Å3_per_atom": 24.56, "magnetic_order": "none", "formation_energy_with_spin_orbit_eV_per_atom": -0.862, "band_gap_with_spin_orbit_eV": 0.0, "states_at_fermi_level_with_spin_orbit_per_eV_per_atom": 0.51, "dimensions_of_bonding": 3, "is_polar": false, "nearest_neighbours_Å": {"Pd–Sb": 2.73, "Ba–Pd": 3.55}, "neighbours": {"Ba": "8 Pd (4 at 3.55 and 4 at 3.66 Å) and 8 Sb (4 at 3.62 and 4 at 3.65 Å) [1 more Sb at 3.96 Å]", "Pd1": "4 Sb at 2.73 Å, 4 Pd at 3.37 Å and 4 Ba at 3.55 Å", "Pd2": "5 Sb (4 at 2.73 and 1 at 2.74 Å) and 4 Ba at 3.66 Å", "Sb1": "4 Pd at 2.73 Å, 4 Sb at 3.37 Å and 4 Ba at 3.65 Å", "Sb2": "5 Pd (4 at 2.73 and 1 at 2.74 Å) and 4 Ba at 3.62 Å [1 more Ba at 3.96 Å]"}, "lowest_mixture_of_other_formulas": [{"formula": "BaPd5Sb3", "space_group": "Cmcm", "share_of_atoms": 0.4, "formation_energy_eV_per_atom": -0.693, "structure_is_from": "Alexandria"}, {"formula": "BaPdSb2", "space_group": "Cmcm", "share_of_atoms": 0.356, "formation_energy_eV_per_atom": -0.907, "structure_is_from": "the Materials Project"}, {"formula": "Ba3Pd4Sb4", "space_group": "C2/m", "share_of_atoms": 0.244, "formation_energy_eV_per_atom": -0.961, "structure_is_from": "Alexandria"}], "energy_above_that_mixture_meV_per_atom": -32}, "structure": {"origin_choice": 2, "cell": {"a": 4.771, "c": 10.791}, "sites": [["Ba", "2c", 0.25, 0.25, 0.2442], ["Pd", "2a", 0.75, 0.25, 0], ["Pd", "2c", 0.25, 0.25, 0.6231], ["Sb", "2b", 0.75, 0.25, 0.5], ["Sb", "2c", 0.25, 0.25, 0.8773]], "relaxed_in": "r²SCAN", "before_relaxation": {"source": "a calculated one from the Materials Project", "space_group": "P4/nmm", "origin_choice": 2, "cell": {"a": 4.774, "c": 10.807}, "sites": [["Ba", "2c", 0.25, 0.25, 0.2443], ["Pd", "2a", 0.75, 0.25, 0], ["Pd", "2c", 0.25, 0.25, 0.6224], ["Sb", "2b", 0.75, 0.25, 0.5], ["Sb", "2c", 0.25, 0.25, 0.8773]]}}, "notes_on_the_results": {"notes": ["The formation energy is relative to bcc Ba, fcc Pd (ferromagnetic in r²SCAN, unlike the real metal; the moments lower it by about 10 meV per atom) and rhombohedral Sb.", "Another structure of this formula, one built by analogy with a form of BaPd₂Bi₂, in space group P2_1/m, is level with the crystal, and has nearly the same volume.", "The relaxed crystal is itself among the listed phases, one from the Materials Project, and the Materials Project or the COD lists a sample in its space group.", "No lower state came from starting with parallel or opposed spins."]}, "run_times": {"relaxation_and_ground_state": ["r²SCAN single point, 9 runs: from 9 s (10 atoms, 128 k-points, light settings) to 36 s (10 atoms, 128 k-points, spin-polarised, light settings) on 4 vCPUs (AMD EPYC), summing to 2.8 min.", "r²SCAN single point, 2 runs (20 atoms, 64 k-points, spin-polarised, light settings): 14 to 16 s each on 16 vCPUs (AMD EPYC).", "r²SCAN relaxation (10 atoms, 192 k-points, 4 steps): 12 s on 16 vCPUs (AMD EPYC).", "r²SCAN single point with band energies (10 atoms, 192 k-points, bands at 93 k-points): 10 s on 16 vCPUs (AMD EPYC).", "r²SCAN single point with density of states (10 atoms, 72 k-points, 576-point k-mesh for the density of states): 20 s on 4 vCPUs (AMD EPYC).", "r²SCAN+SOC single point with density of states (10 atoms, 72 k-points, 576-point k-mesh for the density of states): 21 s on 16 vCPUs (AMD EPYC).", "Together these used 32 vCPU-minutes."]}}